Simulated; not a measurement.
{"step": "HBr* → Br* + H*", "covered_by": "Br*, 10 in the cell, or 7.3 a nm²", "face": "γ-TiAl(110)", "about": "Part of a network of reactions for the thermal atomic layer deposition of TiAl on itself. The slab was cut from the crystal at rev-vdW-DF2's lattice (a = 2.808, c = 4.064 Å), and is 8.4 Å thick, with its lowest 57% of atoms held and Al outermost. Its indices are those of the usual four-atom cell, whose a is √2 times that one. In rev-vdW-DF2 it had the lowest surface energy, by only 1 to 3%, of 8 endings of 5 low-index faces that aren't polar, each in its smallest cell, at chemical potentials midway between those of the film's equilibria with its two neighbouring solids. In rev-vdW-DF2's tests of this slab with Cl, CO and an adatom, a finer k-mesh than the energies' moved an energy of adsorption by up to 0.02 eV (1.3%), a wider cell (where the site was the same) by 0.02 eV (1.4%), and more held layers by 0.09 eV (6.0%), where the percentages are of those energies' mean size. The film is taken to be this form of the crystal, though it may grow in another, or be amorphous. The clean slab has no moment in rev-vdW-DF2, but r²SCAN+rVV10 has a magnetic state that is 5 meV an atom lower, which isn't used.", "method": "Plane-wave PAW DFT in our DFT code. rev-vdW-DF2 made the structures and vibrations, from starts that learned potentials proposed, and r²SCAN+rVV10, optB88-vdW and RPBE are single points on those structures. optB88-vdW is close kin to rev-vdW-DF2, so their agreement shows little. RPBE has no dispersion, so it binds large fragments too weakly, to the slab and to each other. A star marks what is adsorbed. Energies are electronic, with no zero-point energy unless they say so. PET-MAD ran with D3 dispersion. The slab is Al48Ti36, with its lowest 48 atoms held, in a cell of 1.37 nm² by 25 Å, with a dipole correction. Its k-mesh is 2×2 shifted for structures and 3×3 for energies, which are extrapolated from a Gaussian smearing of 0.2 eV. Each energy had a search for lower electronic states. rev-vdW-DF2's also tested for a magnet, and the other methods have spin only where it found one. In a bond or a structure the slab's atoms are marked (s) and the layer's (l), and z is from the slab's highest atom under the layer alone. Atoms count as bonded within 1.22 times the sum of their covalent radii plus 0.1 Å, and hollows of different stacking aren't told apart. Wavenumbers are with the slab held still, so by the reduced mass the stretch of a bond to one of its atoms is too low, by up to about half where that atom is much the lighter. The layer is held still too, so the stretch of a heavy atom's bond to one of its light atoms can be several times too low. The layer's copies are spectators, and whatever the equation names is added to them. Every structure has that same count, which stay whole on the slab but are arranged anew, and its energy is taken against the layer alone, as its own search arranged it, which needn't be the lowest way. What is added can squeeze the spectators into the rest of a small cell, which can cost more than on a wide face at this coverage. Only a metal atom that is added, bare or in a complex, may bond to spectators, and not if one of its ligands is their like. Any other bond to one counts as another species, and so as another step. Whether such a layer would form, or last at a process's temperature, isn't tested here. Each reactant and product is at its lowest found, in a cell of its own with the whole layer.", "the_layer_alone_in_rev-vdW-DF2": {"copies_by_their_bonds": {"Br to 2 Al": 4, "Br to 1 Al": 3, "Br to 1 Al and 2 Ti": 2, "Br to 1 Al and 1 Ti": 1}, "it_rebuilds_the_face": "It moves atoms of the slab by up to about 1.3 Å."}, "search": "The learned potential PET-MAD began 18 scans and 40 guesses with the bonds half made, tried tops in 112 further arrangements of the spectators, and refined the lowest. DFT tried 3 of its lowest paths, and a lower one may exist. Moves between sites, of the spectators too, are taken to be faster than the step.", "known_errors": ["Against 15 barriers of small molecules on Ru, Rh, Ir and NiAl, derived from measurements (three are those of functionals that match molecular beams, one of them RPBE), the mean absolute error was 0.41 eV (46% of the mean size) in rev-vdW-DF2, 0.50 (55%) in r²SCAN+rVV10, 0.35 (39%) in optB88-vdW and 0.16 (18%) in RPBE. On average rev-vdW-DF2 put the 7 from the gas 0.56 eV (77%) too low, the 5 splittings on the surface 0.29 eV (31%) too low and the 3 recombinations 0.28 eV (22%) too high. In rev-vdW-DF2, 29 differences between them of over 0.2 eV (0.87 on average) were 58% off, and 86% had the right sign. So rev-vdW-DF2 missed our pass mark (0.2 eV and 25%, with differences under 50% off and 85% right in sign). RPBE met it. Trends between faces are barely tested. No measured case had a halogen, a precursor or a large ligand, or was on Mo or a silicide.", "That check is of clean faces. Among spectators only two values were checked, water's binding among O on Ru and CO's barrier to burning among O on Rh (with 0.44 of a layer, against the measured 0.5), and the mean absolute error was 0.18 eV (20% of the mean size) in rev-vdW-DF2, 0.33 (37%) in r²SCAN+rVV10, 0.18 (21%) in optB88-vdW and 0.27 (30%) in RPBE. These are too few for a pass.", "A lower arrangement may exist. A fragment that is no step's reactant has seldom had such a start.", "Of 161 random states and tops on covered faces, a search twice as long from another seed found one lower by over 0.1 eV for 29 (18%), by 1.12 eV at most, and only a higher one for 25. It found one for 1 of the 2 that had none.", "In 14 random cases with no spin in the narrower cells, VASP's r²SCAN+rVV10 gave the saddles' heights over their two ends within 0.008 eV of this program's on average (1.0% of their mean size), and 0.04 eV at worst."], "outcome": "The top is a saddle that was converged on DFT's forces, with a negative curvature along its mode. DFT relaxations from its two sides gave the structures before and after it. Those could stop at 0.05 eV/Å, so either may be a shelf and no true minimum.", "top_above_the_reactants_eV": {"covered": {"rev-vdW-DF2": 0.52, "r²SCAN+rVV10": 0.44, "optB88-vdW": 0.57, "RPBE": 0.72, "range": "0.28 eV, 50% of their mean size (0.13 eV without RPBE)"}, "clean": {"rev-vdW-DF2": 0.01, "r²SCAN+rVV10": 0.02, "optB88-vdW": 0.02, "RPBE": 0.06}}, "top_above_the_free_molecule_eV": {"covered": {"rev-vdW-DF2": 0.01, "r²SCAN+rVV10": -0.06, "optB88-vdW": 0.04, "RPBE": 0.83, "range": "0.89 eV, 379% of their mean size (0.10 eV without RPBE)", "signs": "differ"}, "clean": {"rev-vdW-DF2": -0.28, "r²SCAN+rVV10": -0.25, "optB88-vdW": -0.29, "RPBE": 0.04}}, "top_above_the_products_eV": {"covered": {"rev-vdW-DF2": 2.41, "r²SCAN+rVV10": 2.51, "optB88-vdW": 2.54, "RPBE": 2.48, "range": "0.13 eV, 5% of their mean size (0.13 eV without RPBE)"}, "clean": {"rev-vdW-DF2": 1.73, "r²SCAN+rVV10": 1.85, "optB88-vdW": 1.77, "RPBE": 1.59}}, "reaction_energy_eV": {"covered": {"rev-vdW-DF2": -1.89, "r²SCAN+rVV10": -2.06, "optB88-vdW": -1.97, "RPBE": -1.76, "range": "0.30 eV, 16% of their mean size (0.17 eV without RPBE)", "signs": "agree"}, "clean": {"rev-vdW-DF2": -1.72, "r²SCAN+rVV10": -1.83, "optB88-vdW": -1.74, "RPBE": -1.53}}, "rise_of_the_top_from_the_clean_face_eV": {"rev-vdW-DF2": 0.29, "r²SCAN+rVV10": 0.19, "optB88-vdW": 0.33, "RPBE": 0.78, "range": "0.59 eV, 148% of their mean size (0.14 eV without RPBE)", "signs": "agree"}, "rates": {"about": "By transition-state theory, at kT/h over the highest in free energy of the top and the two sides, with no tunnelling, diffusion or count of equivalent paths. Where two fragments meet, a constant is per site, and is to be multiplied by both coverages. The adsorbate's atoms vibrate harmonically on a rigid slab, with imaginary modes and those under 50 cm⁻¹ raised to that, which understates the entropy of what is loosely bound. They leave out the layer's own vibrations and the entropy of its arrangements.", "°C": [200, 300, 400], "forward": {"rev-vdW-DF2_zero_point_change_to_the_top_eV": -0.1, "rev-vdW-DF2_prefactor_over_the_top_at_300_°C_per_s": "1.5e+13", "log10_rate_constant_per_s": {"rev-vdW-DF2": [8.6, 9.5, 10.1], "r²SCAN+rVV10": [9.5, 10.2, 10.7], "optB88-vdW": [8.1, 9.1, 9.8], "RPBE": [6.5, 7.8, 8.6], "range": [3.0, 2.4, 2.1], "range_without_RPBE": [1.4, 1.1, 0.9]}}, "backward": {"rev-vdW-DF2_zero_point_change_to_the_top_eV": -0.14, "rev-vdW-DF2_prefactor_over_the_top_at_300_°C_per_s": "2.1e+13", "log10_rate_constant_per_s": {"rev-vdW-DF2": [-11.0, -6.7, -3.6], "r²SCAN+rVV10": [-12.0, -7.5, -4.3], "optB88-vdW": [-12.4, -7.8, -4.6], "RPBE": [-11.8, -7.3, -4.1], "range": [1.4, 1.1, 1.0], "range_without_RPBE": [1.4, 1.1, 1.0]}}, "from_the_gas": {"about": "Of an ideal gas that is trapped at every collision, and then either leaves or takes this step, on 15 sites a nm². It assumes a free way to where the path begins, which may be a ready hole in the layer, so the real chance may be orders of magnitude lower.", "collisions_per_site_and_s_at_10_Pa": [9000.0, 8200.0, 7500.0], "log10_chance_per_collision_if_the_way_in_is_free": {"rev-vdW-DF2": [-1.6, -1.6, -1.5], "r²SCAN+rVV10": [-0.8, -0.9, -1.0], "optB88-vdW": [-1.8, -1.8, -1.7], "RPBE": [-10.3, -8.7, -7.6], "range": [9.5, 7.8, 6.6], "range_without_RPBE": [1.0, 0.9, 0.7]}}}, "in_rev-vdW-DF2": {"apart": {"HBr*": "Br to 1 Al", "Br*": "Br to 1 Al", "H*": "H to 1 Al and 2 Ti"}, "along_the_path": {"before": {"eV_against_the_top_on_the_structures_mesh": -0.36, "parting_Br1–H2_Å": 1.5, "bonded": "Br to 1 Al"}, "top": {"eV_against_the_top_on_the_structures_mesh": 0.0, "parting_Br1–H2_Å": 1.67, "bonded": "Br to 1 Al"}, "after": {"eV_against_the_top_on_the_structures_mesh": -1.55, "parting_Br1–H2_Å": 3.03, "bonded": "Br to 1 Al; H to 2 Al and 2 Ti"}}, "at_the_top": {"bonds_to_the_slab_Å": {"Br1–Al(s)": [2.6]}, "own_bonds_Å": {"Br1–H2": 1.67}, "bader_charge_e": -0.44, "bader_charges_e": {"Br1": -0.4, "H2": -0.03}, "work_function_eV": {"the_layer_alone": 5.19, "with_it": 5.13}, "wavenumbers_cm-1": "543i 46 69 152 315 692", "to_the_nearest_spectators_Å": ["Br1–Br(l) 3.86", "Br1–Br(l) 3.95", "Br1–Br(l) 3.97"], "structure_Å": "Br1 0.00 0.00 1.88; H2 1.06 0.19 0.59; Al(s) -0.83 -0.17 -0.59; Br(l) 2.80 2.64 2.19; Br(l) -3.91 -0.36 2.37; Br(l) -0.43 -3.94 1.70"}}, "notes": ["HBr* is bound differently on the clean face (no bond to the slab), so the two faces' values are of unlike states.", "In RPBE the reactant lies above the free molecule at this structure, so barriers and rates from that state mean little there."], "doubts": ["The barrier to getting through the layer from the gas has no estimate here, and may be what limits this step.", "Some of these results are doubtful; see the notes after them."], "notes_on_the_results": {"doubts": ["HBr*, with the layer, moves an atom of the slab by about 1.3 Å, so it doesn't simply lie on the face as that was cut.", "In rev-vdW-DF2 1 of 5 starts of HBr* didn't stay as they were. The lowest of those bonded to a spectator, or changed or pushed off one, 0.02 eV above the given state.", "Br*, with the layer, moves an atom of the slab by about 1.62 Å, so it doesn't simply lie on the face as that was cut.", "In rev-vdW-DF2 2 of 5 starts of Br* didn't stay as they were. The lowest of those moved an atom of the surface by 2.1 Å, 0.05 eV below the given state, which may be short-lived.", "H*, with the layer, moves an atom of the slab by about 1.25 Å, so it doesn't simply lie on the face as that was cut.", "In rev-vdW-DF2 1 of 5 starts of H* didn't stay as they were. The lowest of those moved an atom of the surface by 1.9 Å, 0.00 eV below the given state, which may be short-lived.", "The top, with the layer, moves an atom of the slab by about 1.46 Å, so it doesn't simply lie on the face as that was cut."]}, "run_times": ["a search for a fragment's layers with the learned potential PET-MAD (104 atoms): 5,865 s on 16 vCPUs (AMD EPYC).", "anneals by molecular dynamics, and relaxations with a learned potential, and not DFT (94 atoms): 144 s on one shared H100.", "relaxations with a learned potential, and not DFT (94 atoms): 2 s on one shared H100.", "rev-vdW-DF2 relaxation of a slab in our DFT code, 5 runs (94 atoms): 99 to 494 s each on 16 vCPUs (AMD EPYC, Intel Xeon).", "rev-vdW-DF2 single point on a slab in our DFT code, with a search for lower electronic states, 5 runs (94 to 96 atoms): 25 to 1,133 s each on 16 vCPUs (AMD EPYC, Intel Xeon).", "a search for a fragment's poses with the learned potential PET-MAD (86 atoms): 185 s on 16 vCPUs (AMD EPYC).", "a search for a step's saddles with the learned potential PET-MAD, 2 runs (86 to 96 atoms): 1,413 to 3,174 s each on 16 vCPUs (Intel Xeon).", "a search for a fragment's poses among spectators with the learned potential PET-MAD (96 atoms): 708 s on 16 vCPUs (AMD EPYC).", "rev-vdW-DF2 search for a saddle and its ends in our DFT code, with the learned potential PET-MAD choosing the steps (96 atoms): 1,281 s on 16 vCPUs (AMD EPYC).", "r²SCAN+rVV10 single point on a slab in our DFT code, with a search for lower electronic states, 3 runs (94 to 96 atoms): 116 to 225 s each on 16 vCPUs (AMD EPYC).", "optB88-vdW single point on a slab in our DFT code, with a search for lower electronic states, 3 runs (94 to 96 atoms): 52 to 60 s each on 16 vCPUs (AMD EPYC).", "RPBE single point on a slab in our DFT code, with a search for lower electronic states, 3 runs (94 to 96 atoms): 50 to 71 s each on 16 vCPUs (AMD EPYC, Intel Xeon).", "rev-vdW-DF2 force constants of an adsorbate by finite differences in our DFT code (96 atoms): 178 s on 16 vCPUs (AMD EPYC)."]}